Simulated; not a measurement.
{"formula": "Zr2Pt9Ge", "space_group": "P4/mmm", "property": "Bader charges", "method": {"name": "r²SCAN, with Bader's analysis of the density", "program": "our DFT code", "known_error": "In our tests on over 100 crystals, our DFT code's and VASP's mean charges of an element differed by 0.01 e in the median, and by about 0.3 e at most, in perchlorates, where our DFT code's match a calculation with all the electrons."}, "notes": ["Sites are numbered by element in the order of the structure's list, and are given only where an element's atoms differ by 0.05 e or more.", "A Bader charge is not an oxidation state: in a salt it's usually smaller, and in an alloy it also counts how the atoms share the space.", "Our own script averages the atoms' charges, and gives any maximum of the density on a bond between two like atoms of a non-metal or metalloid to those atoms.", "Electrons between the atoms, as in an electride, count as an atom's unless the density has a maximum there.", "The values leave out spin–orbit coupling."], "values": {"mean_charges_e": {"Zr": 1.97, "Pt": -0.52, "Ge": 0.74}, "charges_of_unlike_sites_e": {"Pt1": -0.32, "Pt2": -0.64, "Pt3": -0.62, "Pt4": -0.46}, "mean_basin_volumes_Å3": {"Zr": 11.3, "Pt": 17.3, "Ge": 12.6}}, "structure": {"cell": {"a": 3.997, "c": 11.972}, "sites": [["Zr", "2g", 0, 0, 0.3311], ["Pt", "1c", 0.5, 0.5, 0], ["Pt", "2e", 0, 0.5, 0.5], ["Pt", "2h", 0.5, 0.5, 0.3315], ["Pt", "4i", 0, 0.5, 0.1646], ["Ge", "1a", 0, 0, 0]], "relaxed_in": "r²SCAN", "starting_structure": "a calculated one from the Alexandria database"}, "ground_state": {"method": "r²SCAN", "program": "our DFT code", "energy_above_hull_meV_per_atom": 56, "magnetic_order": "none"}, "run_times": {"this_property": ["Our DFT code, r²SCAN single point with Bader charges (12 atoms, 486 k-points): 22 s on 4 vCPUs (AMD EPYC)."]}}